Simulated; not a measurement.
{"formula": "MoSe2", "space_group": "P6_3/mmc", "property": "the elastic constants, and the bulk, shear and Young's moduli", "method": {"name": "small strains, starting from the crystal as relaxed in r²SCAN", "program": "VASP 6.6.1", "run_in": "r²SCAN", "as_run": ["VASP strained the relaxed crystal, in r²SCAN."], "by_quantity": ["bulk modulus: r²SCAN, Hill's mean"], "in_general": "The cell is strained slightly along each independent direction, its atoms are relaxed, and the elastic constants are read from the stresses, in the ground state's own method and magnetic order. The moduli are Hill's means for a dense polycrystal at 0 K. They say how a perfect crystal gives at first, and nothing of when it yields or breaks. Our DFT code, VASP or ABINIT gives the forces and stresses, and our own scripts fit the constants to them. Outside our DFT code they also relax the atoms, and they correct VASP's stress for its cutoff."}, "notes": ["VASP strained the relaxed crystal, in r²SCAN."], "caution": "Some of these results are doubtful; see the notes after them.", "values": {"bulk_modulus_in_GPa": 36, "shear_modulus_in_GPa": 25, "Young's_modulus_in_GPa": 62}, "structure": {"cell": {"a": 3.32, "c": 13.652}, "sites": [["Mo", "2c", "1/3", "2/3", 0.25], ["Se", "4f", "1/3", "2/3", 0.6288]], "relaxed_in": "r²SCAN", "starting_structure": "a calculated one from the Materials Project"}, "notes_on_the_results": {"notes": ["Elastic constants in GPa (atoms relaxed under strains of about 1%, x along a and y in the plane of a and b): C₁₁ = 173, C₁₂ = 43.0, C₁₃ = 5.2, C₃₃ = 20.6, C₄₄ = 7.8.", "A polycrystal, by Hill's mean: bulk modulus 35.6 GPa, shear modulus 25.4 GPa, Young's modulus 61.6 GPa, Poisson's ratio 0.21. The crystal is so anisotropic that the mean is only a rough guide, since Reuss's and Voigt's bounds put the bulk modulus between 18.6 and 52.5 GPa and the shear modulus between 13.9 and 36.9 GPa."]}, "run_times": {"this_calculation": ["The learned potential PET-OMat, finite-difference Hessian to precondition DFT's relaxation, 5 runs (6 atoms): 9 to 12 s each on 4 vCPUs (AMD EPYC), summing to 51 s.", "VASP, r²SCAN relaxation in a fixed cell for the elastic constants, 3 runs (6 atoms, 243 k-points): from 64 s (1 step) to 2.8 min (3 steps) on 4 vCPUs (AMD EPYC), summing to 5.8 min.", "VASP, r²SCAN relaxation in a fixed cell for the elastic constants, 2 runs (6 atoms, 243 k-points, 3 steps): 2.4 to 2.7 min each on 16 vCPUs (AMD EPYC).", "Together these used 1.8 vCPU-hours."]}}